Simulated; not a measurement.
{"formula": "V6FeCo", "space_group": "Pm-3", "property": "altermagnetism and spin splitting", "method": {"name": "r²SCAN", "program": "dft", "known_error": "Its classing of a given order agreed with a second analysis for all 137 antiferromagnets in our tests, so it is as sure as the calculated order and structure."}, "notes": ["In the calculated order, spins are opposed in all of the Fe–Fe pairs at 4.63 Å and in none at 6.54 Å. The real crystal's pattern can be another.", "The remaining notes are on the crystal's structure and ground state.", "r²SCAN puts the magnetic metals Cr, Fe and Co too low in energy beside many of their compounds, so one that has been made can seem unstable, most of all where that element is among its competing phases.", "r²SCAN can give a metal moments that are too large, or that the real one lacks, and can choose the wrong order."], "structure": {"cell": {"a": 4.626}, "sites": [["V", "6f", 0.2496, 0, 0.5], ["Fe", "1a", 0, 0, 0], ["Co", "1b", 0.5, 0.5, 0.5]], "relaxed_in": "r²SCAN", "starting_structure": "a calculated one from the Open Quantum Materials Database"}, "values": {"is_altermagnet": false, "largest_spin_moment_within_a_sphere_μB": 1.53}, "ground_state": {"method": "r²SCAN", "program": "dft", "energy_above_hull_meV_per_atom": 4, "magnetic_order": "antiferromagnetic"}, "notes_on_the_results": {"notes": ["It isn't an altermagnet, since a translation takes one spin's atoms to the other's, which makes the two spins' bands the same at every k-point. None of the orders that were searched is one."]}}